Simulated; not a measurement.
{"formula": "MnPdAl2", "space_group": "P4/mmm", "property": "Bader charges", "method": {"name": "r²SCAN, with Bader's analysis of the density", "program": "our DFT code", "known_error": "In our tests on over 100 crystals, our DFT code's and VASP's mean charges of an element differed by 0.01 e in the median, and by about 0.3 e at most, in perchlorates, where our DFT code's match a calculation with all the electrons."}, "notes": ["A Bader charge is not an oxidation state: in a salt it's usually smaller, and in an alloy it also counts how the atoms share the space.", "Our own script averages the atoms' charges, and gives any maximum of the density on a bond between two like atoms of a non-metal or metalloid to those atoms.", "Electrons between the atoms, as in an electride, count as an atom's unless the density has a maximum there.", "The remaining notes are on the crystal's structure and ground state.", "r²SCAN can give a metal moments that are too large, or that the real one lacks, and can choose the wrong order."], "caution": "The crystal's structure or ground state is in some doubt; see the notes after the results.", "values": {"mean_charges_e": {"Mn": -0.35, "Pd": -2.11, "Al": 1.23}, "mean_basin_volumes_Å3": {"Mn": 15.3, "Pd": 23.1, "Al": 9.1}}, "structure": {"cell": {"a": 4.176, "c": 3.246}, "sites": [["Mn", "1a", 0, 0, 0], ["Pd", "1c", 0.5, 0.5, 0], ["Al", "2e", 0, 0.5, 0.5]], "relaxed_in": "r²SCAN", "starting_structure": "a calculated one from the Alexandria database"}, "ground_state": {"method": "r²SCAN", "program": "our DFT code", "energy_above_hull_meV_per_atom": 52, "magnetic_order": "ferromagnetic"}, "notes_on_the_results": {"notes": ["The remaining notes are on the crystal's structure and ground state.", "Another structure of this formula, one built by analogy with a form of MnNiAl₂, in space group P4/mmm too but with its atoms arranged differently, lies 19 meV per atom below the crystal."]}, "run_times": {"this_property": ["Our DFT code, r²SCAN single point with Bader charges (4 atoms, 3,630 k-points, spin-polarised): 78 s on 4 vCPUs (Intel Xeon)."]}}